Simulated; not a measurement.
{"formula": "CuMn2O6", "space_group": "P-31m", "property": "relaxed structure and formation energy", "method": {"name": "r²SCAN+U+rVV10 (U = 1.7 eV on Mn)", "program": "dft", "known_error": "On oxides and halides with a U in our tests, it missed measured formation enthalpies by 0.03 eV per atom and volumes by 2% on average. Its competing phases and elements may have used any of our builds. Put on one zero, their energies agreed within 0.13 meV per atom in nine of ten, but about one magnetic run in fifty ended in another state."}, "notes": ["The hull is built from a list of measured and predicted phases of these elements, in the same method. Most of those were relaxed by a learned potential and then loosely by DFT, which in a few left the potential's cell as it was.", "The energies of the metals with a U, and of O₂, F₂ and Cl₂, each have a shift that is fitted to measured formation enthalpies.", "The formation energy is relative to fcc Cu, Mn's fitted energy and O₂'s fitted energy.", "r²SCAN binds monovalent Cu in oxides too weakly against divalent Cu and the metal, by about 0.1 eV for each Cu atom in our test against measurement. So it makes Cu₂O unstable against CuO and Cu, though the real one is stable.", "Its gap is called direct or indirect in the zone of the magnetic cell, which is twice as large as the crystal's primitive cell and folds its bands.", "r²SCAN+U+rVV10 can choose the wrong magnetic order, or give one to a crystal that really has none."], "caution": "Some of these results are doubtful; see the notes after them.", "values": {"formation_energy_eV_per_atom": -1.246, "energy_above_hull_meV_per_atom": 179, "band_gap_eV": 0.28, "gap_is_direct": false, "least_direct_gap_eV": 0.46, "density_g_per_cm3": 4.81, "volume_Å3_per_atom": 10.33, "magnetic_order": "antiferromagnetic", "kind_of_order_is_decided_in_this_method": false, "net_moment_μB_per_formula_unit": 0.0, "dimensions_of_bonding": 2, "is_polar": false, "nearest_neighbours_Å": {"Mn–O": 1.9, "Cu–O": 1.92}, "neighbours": {"Cu": "6 O at 1.92 Å [CuO₆ octahedron, angles 82 to 98°]", "Mn": "6 O at 1.90 Å [MnO₆ octahedron, angles 82 to 97°]", "O": "2 Mn at 1.90 Å and 1 Cu at 1.92 Å"}, "shortest_distances_of_other_pairs_Å": {"Cu–Mn": 2.86, "Mn–Mn": 2.86}, "lowest_mixture_of_other_formulas": [{"formula": "MnO2", "space_group": "P4_2/mnm", "share_of_atoms": 0.667, "formation_energy_eV_per_atom": -1.849, "structure_is_from": "the Materials Project"}, {"formula": "Cu3O4", "space_group": "P2_1/c", "share_of_atoms": 0.259, "formation_energy_eV_per_atom": -0.743, "structure_is_by_analogy": true}, {"formula": "O2", "share_of_atoms": 0.074}], "energy_above_that_mixture_meV_per_atom": 179}, "structure": {"cell": {"a": 4.952, "c": 4.376}, "sites": [["Cu", "1a", 0, 0, 0], ["Mn", "2c", "1/3", "2/3", 0], ["O", "6k", 0.3371, 0, 0.2177]], "relaxed_in": "r²SCAN+U+rVV10 (U = 1.7 eV on Mn)", "before_relaxation": {"source": "a calculated one from the Alexandria database", "space_group": "P-31m", "cell": {"a": 5.08, "c": 4.429}, "sites": [["Cu", "1a", 0, 0, 0], ["Mn", "2c", "1/3", "2/3", 0], ["O", "6k", 0.3361, 0, 0.2158]]}}, "notes_on_the_results": {"notes": ["DFT reaches this structure both by itself and after a learned potential has taken the relaxation's first steps. No distortion of lower symmetry was looked for, except any that an order of spins or orbitals brings, so the crystal may be unstable against one.", "Through its 6 O, Cu shares edges with 6 Mn. Through its 6 O, Mn shares edges with 3 Cu and 3 Mn.", "The strongest bonds, judged by their lengths, form layers, and the shortest contact between those is O–O at 2.95 Å.", "Another structure of this formula, one built by analogy with a form of CuV₂O₆, in space group P-1, lies 25 meV per atom above the crystal.", "The magnetic order is undecided, since the states that were compared may fill their orbitals differently.", "In its magnetic order, a distortion strains the crystal by up to 1.0% and shifts atoms by up to 0.05 Å, which is averaged out in the structure that is given. Before that averaging, Cu has 6 O (2 at 1.85 and 4 at 1.96 Å); Mn has 6 O (4 at 1.88 and 2 at 1.93 Å).", "Occupations of the d shells' natural orbitals, out of 1 for each spin, with U = 1.7 eV on Mn: Mn, majority 0.99 × 2, 0.98, 0.51, 0.49 and minority 0.34, 0.33, 0.13, 0.12 × 2.", "The electrons with a U may settle in several states, and this is the lowest that a search found in this cell.", "The crystal has moments on Cu, which has no U, and in our tests on such compounds so narrow a gap in r²SCAN+U+rVV10 was typically a seventh of HSE06's."]}, "run_times": {"relaxation_and_ground_state": ["The learned potential PET-OMat, first guess at the structure, which DFT may not use (9 atoms): 8 s on 4 vCPUs (AMD EPYC).", "r²SCAN+U+rVV10 single point, 34 runs: from 6 s (9 atoms, 324 k-points, light settings) to 39 s (9 atoms, 324 k-points, spin-polarised, light settings) on 4 vCPUs (AMD EPYC), summing to 9.7 min.", "r²SCAN+U+rVV10 single point, 36 runs (spin-polarised, light settings): from 4 s (18 atoms, 196 k-points) to 20 s (18 atoms, 162 k-points) on 16 vCPUs (AMD EPYC), summing to 5.9 min.", "r²SCAN+U+rVV10 search for the lowest filling of the orbitals, 4 runs (spin-polarised, light settings): from 10 s (9 atoms, 3×3×3 k-mesh) to 24 s (18 atoms, 18 k-points) on 4 vCPUs (AMD EPYC), summing to 64 s.", "r²SCAN+U+rVV10 relaxation, 18 runs (spin-polarised): from 11 s (9 atoms, 576 k-points, 7 steps) to 61 s (36 atoms, 240 k-points, 3 steps) on 16 vCPUs (AMD EPYC), summing to 9.0 min.", "r²SCAN+U+rVV10 single point, 3 runs (spin-polarised, light settings): from 15 s (18 atoms, 144 k-points) to 70 s (36 atoms, 98 k-points) on 16 vCPUs (AMD EPYC), summing to 1.8 min.", "r²SCAN+U+rVV10 single point (9 atoms, 90 k-points, spin-polarised): 32 s on 4 vCPUs (AMD EPYC).", "r²SCAN+U+rVV10 single point with band energies, 3 runs (18 atoms, 224 k-points, spin-polarised): from 15 s (bands at 10 k-points) to 30 s (bands at 207 k-points) on 16 vCPUs (AMD EPYC), summing to 62 s.", "Together these used 5.5 vCPU-hours."]}}